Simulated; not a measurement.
{"series": "Core levels of the products of the adsorption of trimethylsilyl compounds, Me3SiX, on bare β-Ga₂O₃(010)", "what_changes": "the group X", "about": "These values are gathered from the members' own records, and the series may have further members that aren't given here. A pair of members is compared in the methods that have both. The methods disagree on it if two put it in opposite orders, each by more than any stated margin, and it's otherwise too close to tell if one is within that margin. Signs are counted likewise. A percentage is null where the mean size is within the margin. Agreement between methods doesn't show that they're right.", "quantities": [{"quantity": "Si 2p3/2 binding energy from the clean face's vacuum level, in eV", "methods_and_checks": ["Plane-wave PAW DFT in VASP 6.6.1, as the difference of total energies with and without a core hole, corrected on a surface for the hole's periodic images. Each functional takes the same structure, which r²SCAN+rVV10 in our DFT code relaxed, mostly from a learned potential's proposal. Each element's binding energies are tied to one measured line, so the functionals' agreement on their size shows little, and it's their changes between members that test them. The runs have a frozen core, and on our test molecules r²SCAN's 2p shifts of Al, Si, P and S were on average 6 to 7% larger than all-electron PySCF's, by up to 0.6 eV, and some metals' were off by as large a share or more. A small shift whose initial- and final-state parts nearly cancel can be off by a larger one. A member with unlike atoms of an element gives the sort that its note names. Unless the quantity names an element, that atom can be of another element from one member to the next, as the one that binds comes first. Outside metals each face has its own zero, its vacuum level, so a change of binding energy between faces includes that of their potentials, and spectra wouldn't show it as it stands. Members can differ in their site and coverage, and their own records have the known errors."], "members": [{"member": "SiHMe3", "note": "2p3/2 of Si in C3H9Si, bonded to 3 C, and to O of the surface; its sort is unchecked against measurements", "r²SCAN": 106.55, "HSE06": 106.58, "PBEsol": 106.52}, {"member": "SiMe3Cl", "note": "2p3/2 of Si in C3H9Si, bonded to 3 C, and to O of the surface; its sort is unchecked against measurements", "r²SCAN": 106.85, "HSE06": 106.88, "PBEsol": 106.76}], "agreement": {"margin": 0.1, "all methods": {"on_each_member's_sign": {"agree": 2, "disagree": 0}, "on_each_pair's_order": {"agree": 1, "disagree": 0}}, "HSE06 against r²SCAN": {"on_each_member's_sign": {"agree": 2, "disagree": 0}, "on_each_pair's_order": {"agree": 1, "disagree": 0}, "mean_difference": 0.03, "mean_absolute_difference_as_percent_of_the_mean_size": 0.0, "mean_absolute_difference_in_changes_between_members_as_percent_of_their_mean_size": 0.0}, "PBEsol against r²SCAN": {"on_each_member's_sign": {"agree": 2, "disagree": 0}, "on_each_pair's_order": {"agree": 1, "disagree": 0}, "mean_difference": -0.06, "mean_absolute_difference_as_percent_of_the_mean_size": 0.1, "mean_absolute_difference_in_changes_between_members_as_percent_of_their_mean_size": 20.0}}}, {"quantity": "shift of the named atom's line from the free molecule's, in eV", "methods_and_checks": ["Plane-wave PAW DFT in VASP 6.6.1, as the difference of total energies with and without a core hole, corrected on a surface for the hole's periodic images. Each functional takes the same structure, which r²SCAN+rVV10 in our DFT code relaxed, mostly from a learned potential's proposal. Each element's binding energies are tied to one measured line, so the functionals' agreement on their size shows little, and it's their changes between members that test them. The runs have a frozen core, and on our test molecules r²SCAN's 2p shifts of Al, Si, P and S were on average 6 to 7% larger than all-electron PySCF's, by up to 0.6 eV, and some metals' were off by as large a share or more. A small shift whose initial- and final-state parts nearly cancel can be off by a larger one. A member with unlike atoms of an element gives the sort that its note names. Unless the quantity names an element, that atom can be of another element from one member to the next, as the one that binds comes first. Outside metals each face has its own zero, its vacuum level, so a change of binding energy between faces includes that of their potentials, and spectra wouldn't show it as it stands. Members can differ in their site and coverage, and their own records have the known errors."], "members": [{"member": "SiHMe3", "note": "2p3/2 of Si in C3H9Si, bonded to 3 C, and to O of the surface; counted from free SiHMe3's Si bonded to H and 3 C; its sort is unchecked against measurements", "r²SCAN": 0.59, "HSE06": 0.6, "PBEsol": 0.52}, {"member": "SiMe3Cl", "note": "2p3/2 of Si in C3H9Si, bonded to 3 C, and to O of the surface; counted from free SiMe3Cl's Si bonded to 3 C and Cl; its sort is unchecked against measurements", "r²SCAN": -0.07, "HSE06": -0.07, "PBEsol": -0.14}], "agreement": {"margin": 0.1, "all methods": {"on_each_member's_sign": {"agree": 1, "disagree": 0, "too_close_to_tell": 1}, "on_each_pair's_order": {"agree": 1, "disagree": 0}}, "HSE06 against r²SCAN": {"on_each_member's_sign": {"agree": 1, "disagree": 0, "too_close_to_tell": 1}, "on_each_pair's_order": {"agree": 1, "disagree": 0}, "mean_difference": 0.005, "mean_absolute_difference_as_percent_of_the_mean_size": 1.5, "mean_absolute_difference_in_changes_between_members_as_percent_of_their_mean_size": 1.5}, "PBEsol against r²SCAN": {"on_each_member's_sign": {"agree": 1, "disagree": 0, "too_close_to_tell": 1}, "on_each_pair's_order": {"agree": 1, "disagree": 0}, "mean_difference": -0.07, "mean_absolute_difference_as_percent_of_the_mean_size": 21.2, "mean_absolute_difference_in_changes_between_members_as_percent_of_their_mean_size": 0.0}}}, {"quantity": "C 1s binding energy from the clean face's vacuum level, in eV", "methods_and_checks": ["Plane-wave PAW DFT in VASP 6.6.1, as the difference of total energies with and without a core hole, corrected on a surface for the hole's periodic images. Each functional takes the same structure, which r²SCAN+rVV10 in our DFT code relaxed, mostly from a learned potential's proposal. Each element's binding energies are tied to one measured line, so the functionals' agreement on their size shows little, and it's their changes between members that test them. The runs have a frozen core, and on our test molecules r²SCAN's 2p shifts of Al, Si, P and S were on average 6 to 7% larger than all-electron PySCF's, by up to 0.6 eV, and some metals' were off by as large a share or more. A small shift whose initial- and final-state parts nearly cancel can be off by a larger one. A member with unlike atoms of an element gives the sort that its note names. Unless the quantity names an element, that atom can be of another element from one member to the next, as the one that binds comes first. Outside metals each face has its own zero, its vacuum level, so a change of binding energy between faces includes that of their potentials, and spectra wouldn't show it as it stands. Members can differ in their site and coverage, and their own records have the known errors."], "members": [{"member": "SiHMe3", "note": "1s of C in C3H9Si, bonded to 3 H and Si; its sort is unchecked against measurements", "r²SCAN": 289.76, "HSE06": 289.79, "PBEsol": 289.79}, {"member": "SiMe3Cl", "note": "1s of C in C3H9Si, bonded to 3 H and Si; its sort is unchecked against measurements", "r²SCAN": 289.81, "HSE06": 289.86, "PBEsol": 289.82}], "agreement": {"margin": 0.1, "all methods": {"on_each_member's_sign": {"agree": 2, "disagree": 0}, "on_each_pair's_order": {"agree": 0, "disagree": 0, "too_close_to_tell": 1}}, "HSE06 against r²SCAN": {"on_each_member's_sign": {"agree": 2, "disagree": 0}, "on_each_pair's_order": {"agree": 0, "disagree": 0, "too_close_to_tell": 1}, "mean_difference": 0.04, "mean_absolute_difference_as_percent_of_the_mean_size": 0.0, "mean_absolute_difference_in_changes_between_members_as_percent_of_their_mean_size": null}, "PBEsol against r²SCAN": {"on_each_member's_sign": {"agree": 2, "disagree": 0}, "on_each_pair's_order": {"agree": 0, "disagree": 0, "too_close_to_tell": 1}, "mean_difference": 0.02, "mean_absolute_difference_as_percent_of_the_mean_size": 0.0, "mean_absolute_difference_in_changes_between_members_as_percent_of_their_mean_size": null}}}, {"quantity": "shift from the substrate's own line, of a surface atom that the species has changed, in eV", "methods_and_checks": ["Plane-wave PAW DFT in VASP 6.6.1, as the difference of total energies with and without a core hole, corrected on a surface for the hole's periodic images. Each functional takes the same structure, which r²SCAN+rVV10 in our DFT code relaxed, mostly from a learned potential's proposal. Each element's binding energies are tied to one measured line, so the functionals' agreement on their size shows little, and it's their changes between members that test them. The runs have a frozen core, and on our test molecules r²SCAN's 2p shifts of Al, Si, P and S were on average 6 to 7% larger than all-electron PySCF's, by up to 0.6 eV, and some metals' were off by as large a share or more. A small shift whose initial- and final-state parts nearly cancel can be off by a larger one. A member with unlike atoms of an element gives the sort that its note names. Unless the quantity names an element, that atom can be of another element from one member to the next, as the one that binds comes first. Outside metals each face has its own zero, its vacuum level, so a change of binding energy between faces includes that of their potentials, and spectra wouldn't show it as it stands. Members can differ in their site and coverage, and their own records have the known errors."], "members": [{"member": "SiHMe3", "note": "1s of surface O bonded to 2 Ga, and to Si of the species; its sort is unchecked against measurements", "r²SCAN": 1.05, "HSE06": 1.07, "PBEsol": 1.03}, {"member": "SiMe3Cl", "note": "2p3/2 of surface Ga bonded to 3 O, and to Cl of the species; the mean of 1 at 0.10 and 1 at 0.89 in r²SCAN; its sort is unchecked against measurements", "r²SCAN": 0.5, "HSE06": 0.49, "PBEsol": 0.5}], "agreement": {"margin": 0.1, "all methods": {"on_each_member's_sign": {"agree": 2, "disagree": 0}, "on_each_pair's_order": {"agree": 1, "disagree": 0}}, "HSE06 against r²SCAN": {"on_each_member's_sign": {"agree": 2, "disagree": 0}, "on_each_pair's_order": {"agree": 1, "disagree": 0}, "mean_difference": 0.005, "mean_absolute_difference_as_percent_of_the_mean_size": 1.9, "mean_absolute_difference_in_changes_between_members_as_percent_of_their_mean_size": 5.5}, "PBEsol against r²SCAN": {"on_each_member's_sign": {"agree": 2, "disagree": 0}, "on_each_pair's_order": {"agree": 1, "disagree": 0}, "mean_difference": -0.01, "mean_absolute_difference_as_percent_of_the_mean_size": 1.3, "mean_absolute_difference_in_changes_between_members_as_percent_of_their_mean_size": 3.6}}}]}